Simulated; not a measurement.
{"formula": "CuScTeO6", "space_group": "P4_2nm", "property": "a calculation that gave no result", "of": {"calculation": "magnetocrystalline anisotropy", "settings": {"functional": "r2SCAN", "self-consistent": false}}, "method": {"name": "magnetocrystalline anisotropy, for the crystal as relaxed in r²SCAN", "program": "dft"}, "notes": ["The remaining notes are on the crystal's structure and ground state.", "r²SCAN can choose the wrong magnetic order, or give one to a crystal that really has none."], "caution": "The crystal's structure or ground state is in some doubt; see the notes after the results.", "structure": {"cell": {"a": 4.656, "c": 9.206}, "sites": [["Cu", "2a", 0, 0, 0], ["Sc", "2a", 0, 0, 0.3285], ["Te", "2a", 0, 0, 0.665], ["O", "4c", 0.1846, 0.1846, 0.8277], ["O", "4c", 0.196, 0.196, 0.5097], ["O", "4c", 0.2061, 0.2061, 0.1616]], "relaxed_in": "r²SCAN", "starting_structure": "a calculated one from the Alexandria database"}, "ground_state": {"method": "r²SCAN", "program": "dft", "energy_above_hull_meV_per_atom": 54, "magnetic_order": "antiferromagnetic"}, "notes_on_the_results": {"notes": ["The anisotropy is not settled, since the spins' response to spin–orbit coupling comes out unstable. An unstable response may be the method's fault, or the calculated collinear order may be no minimum.", "The remaining notes are on the crystal's structure and ground state.", "Without a U, the gap in r²SCAN of a compound with moments on an open d shell can be several times too narrow."]}, "run_times": {"this_calculation": ["r²SCAN single point with force-theorem magnetic anisotropy, stopped by an error, 3 runs (36 atoms, 32 k-points, spin-polarised): 2.4 to 3.4 min each on 16 vCPUs (AMD EPYC), summing to 8.4 min."]}}